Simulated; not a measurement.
{"formula": "SrZr(PO4)2", "space_group": "P-3m1", "property": "electric field gradients and quadrupole couplings", "method": {"name": "r²SCAN", "program": "dft", "known_error": "In our tests on 74 crystals, 83 quadrupole couplings of various elements lay typically 10% from the measured ones, and within 25% four times in five, though small ones can be far off."}, "notes": ["The gradients are for atoms at rest. Vzz is the tensor's principal value of largest size. A coupling is the size of eQVzz/h, for the isotope's tabulated quadrupole moment Q (Stone, IAEA, INDC(NDS)-0833, 2021). A site's number counts its element's sites in the structure's order.", "The remaining notes are on the crystal's structure and ground state.", "The gap in r²SCAN is typically 20 to 30% too narrow, by our tests."], "structure": {"cell": {"a": 5.246, "c": 7.074}, "sites": [["Sr", "1a", 0, 0, 0], ["Zr", "1b", 0, 0, 0.5], ["P", "2d", "1/3", "2/3", 0.2337], ["O", "2d", "1/3", "2/3", 0.0218], ["O", "6i", 0.1748, 0.8252, 0.3134]], "relaxed_in": "r²SCAN", "starting_structure": "a calculated one from the Alexandria database"}, "values": {"sites": {"Sr": {"Vzz_1e21_V_per_m2": -3.78, "asymmetry": 0.0, "isotope": "87Sr", "quadrupole_coupling_size_MHz": 27.9, "highest_NQR_line_MHz": 4.65}, "Zr": {"Vzz_1e21_V_per_m2": -5.52, "asymmetry": 0.0, "isotope": "91Zr", "quadrupole_coupling_size_MHz": 23.5, "highest_NQR_line_MHz": 7.05}, "P": {"Vzz_1e21_V_per_m2": -3.88, "asymmetry": 0.0}, "O1": {"Vzz_1e21_V_per_m2": 7.32, "asymmetry": 0.0, "Vzz_axis": "along c (towards a neighbouring P)", "isotope": "17O", "quadrupole_coupling_size_MHz": 4.53, "highest_NQR_line_MHz": 1.36}, "O2": {"Vzz_1e21_V_per_m2": 8.9, "asymmetry": 0.19, "Vzz_axis": "towards a neighbouring P", "isotope": "17O", "quadrupole_coupling_size_MHz": 5.51, "highest_NQR_line_MHz": 1.64}}}, "ground_state": {"method": "r²SCAN", "program": "dft", "energy_above_hull_meV_per_atom": 30, "magnetic_order": "none"}, "notes_on_the_results": {"notes": ["By Löwdin's projections, O1's p orbital along the axis of Vzz holds 1.57 electrons, and the two across it 1.75 each on average; O2's p orbital along the axis of Vzz holds 1.55 electrons, and the two across it 1.77 each on average. These counts move charge from anions to cations, so they compare only between sites with like neighbours, and to about 0.03 electron. In our tests such counts followed large changes of a gradient, but not always those of about 10%.", "The remaining notes are on the crystal's structure and ground state.", "Another structure of this formula, one from the Materials Project in space group P-1, lies 25 meV per atom below the crystal."]}, "run_times": {"this_property": ["r²SCAN single point with electric field gradients (12 atoms, 288 k-points): 13 s on 4 vCPUs (Intel Xeon).", "r²SCAN single point (12 atoms, 288 k-points): 21 s on 4 vCPUs (Intel Xeon).", "Together these used 2.3 vCPU-minutes."]}}